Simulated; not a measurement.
{"series": "decomposition of an adsorbed fragment, as the site changes (reaction: PH* → P* + H*; crystal: Si₀.₅Ge₀.₅; face: (001)-2×1; cover of the other sites: none; strain: that of growth on Si)", "what_changes": "the site", "about": "These values are gathered from the members' own records, and the series may have further members that aren't given here. A pair of members is compared in the methods that have both. The methods disagree on it if two put it in opposite orders, each by more than any stated margin, and it's otherwise too close to tell if one is within that margin. Signs are counted likewise. A percentage is null where the mean size is within the margin. Agreement between methods doesn't show that they're right.", "quantities": [{"quantity": "the barrier from the lowest earlier minimum on the surface to the saddle, in eV", "methods_and_checks": ["Plane-wave PAW DFT on slabs in the DFT code, with no zero-point terms. A learned potential proposed the structures, r²SCAN+rVV10 converged them, and any other method is a single point on those. This sort of step missed our check against measurements. Against a barrier that we estimated from the measured lifetime of SiH₃ on Si(001) and an assumed prefactor, with zero-point terms added and the lowest of our mechanisms, r²SCAN+rVV10 was 0.34 eV too low (36% of its size). On the same structures the error was 0.34 eV (37%) in HSE06-D3(BJ), 0.53 eV (56%) in rev-vdW-DF2, 0.40 eV (43%) in RPBE. RPBE has no dispersion term, so can put a state that dispersion binds, as it does a large adsorbed molecule, far too high. The methods' agreement is therefore also counted without it."], "members": [{"member": "bridging neighbouring atoms of two dimers in one row (Si and Si)", "note": "Its own record lists a doubt.", "r²SCAN+rVV10": 1.18, "HSE06-D3(BJ)": 1.36, "rev-vdW-DF2": 1.18, "RPBE": 1.23}, {"member": "bridging the two atoms of one dimer (Si and Si)", "r²SCAN+rVV10": 0.83, "HSE06-D3(BJ)": 1.03, "rev-vdW-DF2": 0.78, "RPBE": 0.81}], "agreement": {"margin": 0.03, "all methods but RPBE": {"on_each_member's_sign": {"agree": 2, "disagree": 0}, "on_each_pair's_order": {"agree": 1, "disagree": 0}}, "all methods": {"on_each_member's_sign": {"agree": 2, "disagree": 0}, "on_each_pair's_order": {"agree": 1, "disagree": 0}}, "HSE06-D3(BJ) against r²SCAN+rVV10": {"on_each_member's_sign": {"agree": 2, "disagree": 0}, "on_each_pair's_order": {"agree": 1, "disagree": 0}, "mean_difference": 0.19, "mean_absolute_difference_as_percent_of_the_mean_size": 18.9, "mean_absolute_difference_in_changes_between_members_as_percent_of_their_mean_size": 5.7}, "rev-vdW-DF2 against r²SCAN+rVV10": {"on_each_member's_sign": {"agree": 2, "disagree": 0}, "on_each_pair's_order": {"agree": 1, "disagree": 0}, "mean_difference": -0.025, "mean_absolute_difference_as_percent_of_the_mean_size": 2.5, "mean_absolute_difference_in_changes_between_members_as_percent_of_their_mean_size": 14.3}, "RPBE against r²SCAN+rVV10": {"on_each_member's_sign": {"agree": 2, "disagree": 0}, "on_each_pair's_order": {"agree": 1, "disagree": 0}, "mean_difference": 0.015, "mean_absolute_difference_as_percent_of_the_mean_size": 3.5, "mean_absolute_difference_in_changes_between_members_as_percent_of_their_mean_size": 20.0}}}, {"quantity": "the largest rise on the whole way from the reactants to the products, any desorption included, in eV", "methods_and_checks": ["Plane-wave PAW DFT on slabs in the DFT code, with no zero-point terms. A learned potential proposed the structures, r²SCAN+rVV10 converged them, and any other method is a single point on those. This sort of step missed our check against measurements. Against a barrier that we estimated from the measured lifetime of SiH₃ on Si(001) and an assumed prefactor, with zero-point terms added and the lowest of our mechanisms, r²SCAN+rVV10 was 0.34 eV too low (36% of its size). On the same structures the error was 0.34 eV (37%) in HSE06-D3(BJ), 0.53 eV (56%) in rev-vdW-DF2, 0.40 eV (43%) in RPBE. RPBE has no dispersion term, so can put a state that dispersion binds, as it does a large adsorbed molecule, far too high. The methods' agreement is therefore also counted without it."], "members": [{"member": "bridging neighbouring atoms of two dimers in one row (Si and Si)", "note": "Its own record lists a doubt.", "r²SCAN+rVV10": 1.18, "HSE06-D3(BJ)": 1.36, "rev-vdW-DF2": 1.18, "RPBE": 1.23}, {"member": "bridging the two atoms of one dimer (Si and Si)", "r²SCAN+rVV10": 0.83, "HSE06-D3(BJ)": 1.03, "rev-vdW-DF2": 0.78, "RPBE": 0.81}], "agreement": {"margin": 0.03, "all methods but RPBE": {"on_each_member's_sign": {"agree": 2, "disagree": 0}, "on_each_pair's_order": {"agree": 1, "disagree": 0}}, "all methods": {"on_each_member's_sign": {"agree": 2, "disagree": 0}, "on_each_pair's_order": {"agree": 1, "disagree": 0}}, "HSE06-D3(BJ) against r²SCAN+rVV10": {"on_each_member's_sign": {"agree": 2, "disagree": 0}, "on_each_pair's_order": {"agree": 1, "disagree": 0}, "mean_difference": 0.19, "mean_absolute_difference_as_percent_of_the_mean_size": 18.9, "mean_absolute_difference_in_changes_between_members_as_percent_of_their_mean_size": 5.7}, "rev-vdW-DF2 against r²SCAN+rVV10": {"on_each_member's_sign": {"agree": 2, "disagree": 0}, "on_each_pair's_order": {"agree": 1, "disagree": 0}, "mean_difference": -0.025, "mean_absolute_difference_as_percent_of_the_mean_size": 2.5, "mean_absolute_difference_in_changes_between_members_as_percent_of_their_mean_size": 14.3}, "RPBE against r²SCAN+rVV10": {"on_each_member's_sign": {"agree": 2, "disagree": 0}, "on_each_pair's_order": {"agree": 1, "disagree": 0}, "mean_difference": 0.015, "mean_absolute_difference_as_percent_of_the_mean_size": 3.5, "mean_absolute_difference_in_changes_between_members_as_percent_of_their_mean_size": 20.0}}}, {"quantity": "the reaction energy, in eV", "methods_and_checks": ["Plane-wave PAW DFT on slabs in the DFT code, with no zero-point terms. A learned potential proposed the structures, r²SCAN+rVV10 converged them, and any other method is a single point on those. This sort of step missed our check against measurements. Against a barrier that we estimated from the measured lifetime of SiH₃ on Si(001) and an assumed prefactor, with zero-point terms added and the lowest of our mechanisms, r²SCAN+rVV10 was 0.34 eV too low (36% of its size). On the same structures the error was 0.34 eV (37%) in HSE06-D3(BJ), 0.53 eV (56%) in rev-vdW-DF2, 0.40 eV (43%) in RPBE. RPBE has no dispersion term, so can put a state that dispersion binds, as it does a large adsorbed molecule, far too high. The methods' agreement is therefore also counted without it."], "members": [{"member": "bridging neighbouring atoms of two dimers in one row (Si and Si)", "note": "Its own record lists a doubt.", "r²SCAN+rVV10": -0.4, "HSE06-D3(BJ)": -0.25, "rev-vdW-DF2": -0.31, "RPBE": -0.23}, {"member": "bridging the two atoms of one dimer (Si and Si)", "r²SCAN+rVV10": 0.03, "HSE06-D3(BJ)": 0.2, "rev-vdW-DF2": 0.09, "RPBE": 0.09}], "agreement": {"margin": 0.03, "all methods but RPBE": {"on_each_member's_sign": {"agree": 1, "disagree": 0, "too_close_to_tell": 1}, "on_each_pair's_order": {"agree": 1, "disagree": 0}}, "all methods": {"on_each_member's_sign": {"agree": 1, "disagree": 0, "too_close_to_tell": 1}, "on_each_pair's_order": {"agree": 1, "disagree": 0}}, "HSE06-D3(BJ) against r²SCAN+rVV10": {"on_each_member's_sign": {"agree": 1, "disagree": 0, "too_close_to_tell": 1}, "on_each_pair's_order": {"agree": 1, "disagree": 0}, "mean_difference": 0.16, "mean_absolute_difference_as_percent_of_the_mean_size": 74.4, "mean_absolute_difference_in_changes_between_members_as_percent_of_their_mean_size": 4.7}, "rev-vdW-DF2 against r²SCAN+rVV10": {"on_each_member's_sign": {"agree": 1, "disagree": 0, "too_close_to_tell": 1}, "on_each_pair's_order": {"agree": 1, "disagree": 0}, "mean_difference": 0.075, "mean_absolute_difference_as_percent_of_the_mean_size": 34.9, "mean_absolute_difference_in_changes_between_members_as_percent_of_their_mean_size": 7.0}, "RPBE against r²SCAN+rVV10": {"on_each_member's_sign": {"agree": 1, "disagree": 0, "too_close_to_tell": 1}, "on_each_pair's_order": {"agree": 1, "disagree": 0}, "mean_difference": 0.115, "mean_absolute_difference_as_percent_of_the_mean_size": 53.5, "mean_absolute_difference_in_changes_between_members_as_percent_of_their_mean_size": 25.6}}}]}